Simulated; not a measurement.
{"formula": "GeSb3Te6", "space_group": "P2_1/m", "property": "band gap", "method": {"name": "HSE06, without phonons or spin–orbit coupling, but for the values that name the coupling", "program": "dft", "known_error": "In our tests HSE06 closed several narrow gaps, of up to 0.3 eV, and an optical one of 0.75 eV. A zero can also be false where the real crystal has a lower symmetry."}, "notes": ["The calculation keeps the crystal's symmetry, so it could miss a gap that needs orbitals or charges to order, or atoms to pair."], "values": {"band_gap_eV": 0.0, "band_gap_with_spin_orbit_eV": 0.0}, "structure": {"cell": {"a": 12.851, "b": 4.112, "c": 13.24, "beta": 110.5}, "sites": [["Ge", "2e", 0.187, 0.25, 0.4662], ["Sb", "2e", 0.3519, 0.25, 0.9396], ["Sb", "2e", 0.5866, 0.25, 0.6403], ["Sb", "2e", 0.9431, 0.25, 0.1901], ["Te", "2e", 0.1305, 0.25, 0.9787], ["Te", "2e", 0.233, 0.25, 0.2806], ["Te", "2e", 0.5617, 0.25, 0.8828], ["Te", "2e", 0.6067, 0.25, 0.4313], ["Te", "2e", 0.7446, 0.25, 0.2392], ["Te", "2e", 0.9716, 0.25, 0.6059]], "relaxed_in": "r²SCAN+rVV10", "starting_structure": "a calculated one from the Alexandria database"}, "ground_state": {"method": "r²SCAN+rVV10", "program": "dft", "energy_above_hull_meV_per_atom": 65, "band_gap_eV": 0.0, "band_gap_with_spin_orbit_eV": 0.0, "magnetic_order": "none"}, "notes_on_the_results": {"notes": ["When HSE06 is made self-consistent with spin–orbit coupling, there is still no gap."]}, "run_times": {"this_property": ["HSE06 single point with band energies (20 atoms, 24 k-points, bands at 8 k-points): 6.6 min on 32 vCPUs (AMD EPYC).", "r²SCAN+SOC single point with band energies (20 atoms, 48 k-points, with a search for the band edges over many further k-points): 38 s on 16 vCPUs (AMD EPYC).", "HSE06+SOC single point with band energies (20 atoms, 24 k-points, bands at 1 k-point): 6.5 h on 8 vCPUs (AMD EPYC).", "r²SCAN single point (20 atoms, 18 k-points): 24 s on 4 vCPUs (AMD EPYC).", "r²SCAN single point (20 atoms, 140 k-points): 28 s on 16 vCPUs (AMD EPYC).", "r²SCAN single point with band energies (20 atoms, 72 k-points, bands at 117 k-points): 39 s on 16 vCPUs (AMD EPYC).", "Together these used 56 vCPU-hours."]}}